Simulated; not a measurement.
{"reaction": "ZnEt2(AsH3) → ZnEt2 + AsH3", "what": "Loss of AsH3 from (arsine)diethylzinc as a neutral molecule, in the gas", "ligands": {"Et": "ethyl", "AsH3": "arsine"}, "about": "Each species is calculated as one uncharged molecule in vacuum, in its lowest form found, whatever its form in a real solid, liquid or vapour. Molecules are chosen to fill series, and some have never been made.", "series": ["Loss of L from ZnEt2L as a neutral molecule, in the gas", "Loss of AsH3 from Zn(AsH3)Z2 as a neutral molecule, in the gas"], "method": {"program": "The DFT code, in Gaussian basis sets, with all electrons and scalar relativity (X2C).", "structures": "Shapes, conformers and spins were searched with the learned potential OrbMol-v2. The lowest few of each spin were then relaxed in PBE0-D3(BJ), which also gave the harmonic vibrations. That used x2c-TZVPPall on C and H, and the energies' basis on other atoms.", "energies": "Single points on those structures, each with a search for lower electronic states, in x2c-TZVPPall (quadruple zeta from K on) with added diffuse functions, and with no counterpoise correction. Open shells are unrestricted, and so is a singlet where that lowers it. Each species has the spin that is lowest in ωB97M-V, which is the main method. ωB97M(2) is a double hybrid.", "CCSD(T)": "On restricted Hartree–Fock orbitals, in x2c-TZVPPall, plus MP2's change on going to x2c-QZVPPall with added diffuse functions. Hf to Hg instead have cc-pwCVTZ-PP and cc-pwCVQZ-PP, with core potentials. The valence is correlated, with any shells just under it, and the rest is frozen. It isn't extrapolated to a complete basis.", "thermal_terms": "An ideal gas at 1 bar, of rigid rotors with PBE0-D3(BJ)'s unscaled harmonic vibrations. The entropy of modes under about 100 cm⁻¹ is damped by Grimme's formula. Only one conformer counts, so entropies and free energies of floppy molecules are rough. All the methods share these terms, and the spin–orbit shift.", "charges_and_bond_orders": "Intrinsic charges and spin populations come from the DFT code's own form of intrinsic atomic orbitals, and bond orders are Wiberg–Mayer indices in similar orbitals.", "spin_orbit_coupling": "Only degenerate radicals' first-order lowering is counted, from their PBE0 orbitals, or for a free atom from the DFT code's built-in PBE atom."}, "check_against_measurements": "This reaction counts as unchecked, as the check had too few cases like it. On 25 measured binding enthalpies of neutral ligands (mostly CO on transition metals, and amines and ethers on group 13), ωB97M-V is off by a mean of 13 kJ/mol (12%), and misses the marks that were set beforehand.", "check_of_the_search": "Of 139 random reactions that were searched again, with 2.5 times the effort and other random starts, 0 of 263 species and 2 of 32 saddles came out over 4 kJ/mol lower. The largest fall in a barrier was 41 kJ/mol (13%). The reaction enthalpies moved by a mean of 0.1 kJ/mol (0.04%). That leaves out 1 whose repeat hadn't ended.", "products_less_reactants": {"enthalpy_at_298_K_kJ_per_mol": {"ωB97M-V": 10.2, "PBE0-D3(BJ)": 12.2, "r²SCAN-D4": 10.4, "ωB97M(2)": 9.8, "CCSD(T)": 10.8}, "agreement": "The 5 values agree on its sign. They span 2 kJ/mol, or 24% of ωB97M-V's.", "its_parts_kJ_per_mol": {"ωB97M-V electronic energy": 15.0, "spin–orbit shift": 0.0, "PBE0-D3(BJ) zero-point energy": -2.6, "heating to 298 K": -2.2}, "PBE0-D3(BJ)_entropy_at_298_K_J_per_mol_K": 116, "ωB97M-V_Gibbs_energy_at_1_bar_kJ_per_mol": {"298 K": -24, "500 K": -51, "700 K": -78}, "D3(BJ)_dispersion's_part_of_PBE0's_value_kJ_per_mol": 12.3}, "the_broken_bond_in_PBE0-D3(BJ)": {"ligand": "AsH3", "binds": "not bonded to the centre", "distances_Å": {"Zn–As": 3.197}, "bond_order": 0.04, "ligand's_intrinsic_charge_e": 0.01, "ligand's_Bader_charge_e": 0.03, "electronic_energy_to_part_the_unrelaxed_fragments_kJ_per_mol": 19, "their_relaxation_afterwards_kJ_per_mol": {"the rest": -1, "the ligand": 0}}, "ceilings_on_the_rate": {"method": "A rough ceiling, as no path was searched: the equilibrium constant, times the rate at which the two products would rejoin if every collision of hard spheres 5 Å across did so, and at most kT/h. A barrier to rejoining, a change of spin or the need to line up makes the real rate lower, perhaps by powers of ten. It's the forward rate alone, in the high-pressure limit, so a small molecule at a reactor's pressure can be far slower, and a surface far faster. The rates aren't checked against measurements, and an error of 10 kJ/mol changes one 8-fold at 300 °C. The methods share their entropies, whose error can be tenfold too, and isn't in the spread.", "200 °C": "In every method it's at the cap that kT/h sets, 10^13.0 per s, so the energies don't limit it.", "300 °C": "In every method it's at the cap that kT/h sets, 10^13.1 per s, so the energies don't limit it.", "400 °C": "In every method it's at the cap that kT/h sets, 10^13.1 per s, so the energies don't limit it."}, "species": [{"species": "ZnEt2(AsH3)", "name": "(arsine)diethylzinc", "formula": "C4H13AsZn", "spin": "singlet", "starts_relaxed": {"by the learned potential": 48, "by DFT, until clearly higher": 5}, "in_PBE0-D3(BJ)": {"bonds_to_the_centre": [{"ligand": "Et", "count": 2, "distances_Å": {"Zn–C": 1.949}, "bond_order": 0.53, "relaxed_force_constant_N_per_m": 208, "ligand's_intrinsic_charge_e": -0.58}, {"ligand": "AsH3", "count": 1, "binds": "not bonded to the centre", "distances_Å": {"Zn–As": 3.197}, "bond_order": 0.04, "ligand's_intrinsic_charge_e": 0.01}], "angles_degrees": {"C–Zn–C": [173]}, "centre's_charge_e": {"intrinsic": 1.16, "Bader": 0.79}, "dipole_moment_D": 0.78, "highest_filled_level_eV": -6.41, "orbital_gap_eV": 5.89, "zero_point_energy_kJ_per_mol": 397.8, "entropy_at_298_K_J_per_mol_K": 484, "strongest_harmonic_infrared_bands_[cm⁻¹,km/mol]": [[2205, 107], [2225, 151], [3021, 158], [3079, 98], [3098, 88]], "atoms_Å": "Zn 0.000 0.000 0.000; C -1.201 2.576 -0.743; C -1.357 1.385 0.200; H -0.230 3.066 -0.624; H -1.966 3.341 -0.575; H -1.275 2.277 -1.792; H -2.340 0.924 0.056; H -1.349 1.730 1.240; C 2.579 -1.430 0.355; C 1.187 -1.521 -0.265; H 3.147 -0.589 -0.050; H 2.535 -1.293 1.439; H 3.172 -2.332 0.173; H 1.273 -1.687 -1.345; H 0.667 -2.405 0.121; As 2.063 2.038 1.345; H 3.527 2.406 1.494; H 1.977 1.512 2.764; H 1.586 3.418 1.749"}}, {"species": "ZnEt2", "name": "diethylzinc (DEZ)", "formula": "C4H10Zn", "spin": "singlet", "starts_relaxed": {"by the learned potential": 32, "by DFT, until clearly higher": 2}, "in_PBE0-D3(BJ)": {"bonds_to_the_centre": [{"ligand": "Et", "count": 2, "distances_Å": {"Zn–C": 1.941}, "bond_order": 0.54, "relaxed_force_constant_N_per_m": 216, "ligand's_intrinsic_charge_e": -0.57}], "angles_degrees": {"C–Zn–C": [179]}, "centre's_charge_e": {"intrinsic": 1.14, "Bader": 0.8}, "dipole_moment_D": 0.19, "highest_filled_level_eV": -6.54, "orbital_gap_eV": 6.18, "zero_point_energy_kJ_per_mol": 337.9, "entropy_at_298_K_J_per_mol_K": 377, "strongest_harmonic_infrared_bands_[cm⁻¹,km/mol]": [[576, 42], [637, 30], [3025, 164], [3084, 71], [3103, 85]], "atoms_Å": "Zn 0.000 0.000 0.000; C -0.057 -0.096 -2.931; C 0.087 0.854 -1.741; H -0.003 0.433 -3.888; H 0.727 -0.857 -2.943; H -1.013 -0.626 -2.916; H -0.689 1.626 -1.784; H 1.038 1.394 -1.808; C -1.222 -1.904 1.866; C -0.102 -0.873 1.731; H -1.123 -2.713 1.138; H -1.236 -2.369 2.857; H -2.208 -1.458 1.711; H -0.213 -0.099 2.498; H 0.866 -1.345 1.932"}}, {"species": "AsH3", "name": "arsine", "formula": "H3As", "smiles": "[AsH3]", "spin": "singlet"}], "notes_on_the_results": {"remarks": ["In the lowest form found, AsH3 is only loosely held, over 1.3 times the sum of the covalent radii from the centre."]}, "run_times": ["search over shapes, conformers and spins, with the learned potential OrbMol-v2, 3 runs (4 to 19 atoms): 18 to 122 s each on 4 vCPUs (AMD EPYC, Intel Xeon).", "PBE0-D3(BJ) relaxations and vibrations, in the DFT code (19 atoms): 659 s on 8 vCPUs (AMD EPYC).", "single points in four functionals, with PBE0's charges and bond orders, in the DFT code (19 atoms): 141 s on 8 vCPUs (AMD EPYC).", "PBE0-D3(BJ) relaxations and vibrations, in the DFT code, 2 runs (4 to 15 atoms): 25 to 100 s each on 4 vCPUs (AMD EPYC).", "single points in four functionals, with PBE0's charges and bond orders, in the DFT code, 2 runs (4 to 15 atoms): 11 to 84 s each on 4 vCPUs (AMD EPYC).", "CCSD(T) in a triple-zeta basis, and MP2 in a quadruple-zeta one, in the DFT code, 2 runs (15 to 19 atoms): 62 to 587 s each on 16 vCPUs (AMD EPYC).", "CCSD(T) in a triple-zeta basis, and MP2 in a quadruple-zeta one, in the DFT code (4 atoms): 5 s on 4 vCPUs (AMD EPYC).", "PBE0-D3(BJ) single points of the two unrelaxed fragments, in the DFT code (15 atoms): 9 s on 4 vCPUs (AMD EPYC)."]}